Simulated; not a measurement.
{"formula": "Y2Co2Sn", "space_group": "C2/c", "property": "Bader charges", "method": {"name": "r²SCAN, with Bader's analysis of the density", "program": "our DFT code", "known_error": "In our tests on over 100 crystals, our DFT code's and VASP's mean charges of an element differed by 0.01 e in the median, and by about 0.3 e at most, in perchlorates, where our DFT code's match a calculation with all the electrons."}, "notes": ["A Bader charge is not an oxidation state: in a salt it's usually smaller, and in an alloy it also counts how the atoms share the space.", "Our own script averages the atoms' charges, and gives any maximum of the density on a bond between two like atoms of a non-metal or metalloid to those atoms.", "Electrons between the atoms, as in an electride, count as an atom's unless the density has a maximum there.", "The values leave out spin–orbit coupling.", "The remaining notes are on the crystal's structure and ground state.", "r²SCAN puts the magnetic metals Cr, Fe and Co too low in energy beside many of their compounds, so one that has been made can seem unstable, most of all where that element is among its competing phases.", "r²SCAN can give a metal moments that are too large, or that the real one lacks, and can choose the wrong order."], "values": {"mean_charges_e": {"Y": 1.55, "Co": -1.05, "Sn": -0.99}, "mean_basin_volumes_Å3": {"Y": 16.4, "Co": 20.2, "Sn": 28.3}}, "structure": {"cell": {"a": 9.717, "b": 5.559, "c": 7.734, "beta": 103.95}, "sites": [["Y", "8f", 0.1493, 0.1422, 0.1488], ["Co", "8f", 0.1517, 0.3489, 0.4996], ["Sn", "4e", 0, 0.6429, 0.25]], "relaxed_in": "r²SCAN", "starting_structure": "a calculated one from the Alexandria database"}, "ground_state": {"method": "r²SCAN", "program": "our DFT code", "energy_above_hull_meV_per_atom": 136, "magnetic_order": "antiferromagnetic"}, "run_times": {"this_property": ["Our DFT code, r²SCAN single point with Bader charges (10 atoms, 450 k-points, spin-polarised): 2.4 min on 16 vCPUs (Intel Xeon)."]}}